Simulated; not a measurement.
{"formula": "Y2FeAl3", "space_group": "R-3m", "property": "plasma frequency and Fermi velocity", "method": {"name": "r²SCAN", "program": "The DFT code and BoltzTraP2 26.3.1", "known_error": "In our tests on 28 metals, its plasma frequencies missed the measured ones by 13% in the median and were mostly too high, most of all in the magnets Fe and FeSn, at 1.7 and 2.6 times the measured."}, "notes": ["BoltzTraP2 interpolated the bands from 1305 irreducible k-points. The sums over the Fermi surface are at 300 K, without spin–orbit coupling. The plasma frequency is Drude's, unscreened. All electrons are taken to have one mean free path λ, which isn't calculated. Correlations that make electrons heavier are left out.", "These are the figures of the magnetic order that is given, and can change much with that order.", "The remaining notes are on the crystal's structure and ground state.", "r²SCAN puts the magnetic metals Cr, Fe and Co too low in energy beside many of their compounds, so one that has been made can seem unstable, most of all where that element is among its competing phases.", "r²SCAN can give a metal moments that are too large, or that the real one lacks, and can choose the wrong order."], "caution": "The crystal's structure or ground state is in some doubt; see the notes after the results.", "values": {"plasma_frequency_eV": 3.91, "rms_fermi_velocity_1e5_m_per_s": 4.2, "resistivity_times_mean_free_path_1e-16_ohm_m2": 14.9, "lowest_plasma_frequency_eV": 3.8, "highest_plasma_frequency_eV": 4.14, "resistivity_times_mean_free_path_along_best_axis_1e-16_ohm_m2": 13.0, "resistivity_times_mean_free_path_along_worst_axis_1e-16_ohm_m2": 16.1, "spin_polarisation_of_current_percent": 39}, "structure": {"cell": {"a": 5.537, "c": 13.184}, "sites": [["Y", "6c", 0, 0, 0.3745], ["Fe", "3a", 0, 0, 0], ["Al", "9d", 0.5, 0, 0.5]], "relaxed_in": "r²SCAN", "starting_structure": "a calculated one from the Materials Project"}, "ground_state": {"method": "r²SCAN", "program": "dft", "energy_above_hull_meV_per_atom": 23, "magnetic_order": "ferromagnetic", "kind_of_order_is_decided_in_this_method": false}, "notes_on_the_results": {"notes": ["The plasma frequency is 3.80 eV in the ab plane and 4.14 along c, with a root mean square of 3.91.", "The resistivity times λ is 16.1 × 10⁻¹⁶ Ω m² in the ab plane and 13.0 along c, with a harmonic mean of 14.9.", "The mean plasma frequency is 3.27 eV for the majority spin and 2.16 eV for the minority spin, which add in squares. In these sums the two spins have 0.30 and 0.34 states per eV and atom, with root-mean-square velocities of 5.11 and 3.18 × 10⁵ m/s. With one relaxation time, the current's spin polarisation is 39%, in favour of the majority spin.", "The remaining notes are on the crystal's structure and ground state.", "Another structure of this formula, one from Alexandria in space group P6_3/mmc, lies 11 meV per atom below the crystal.", "The magnetic order is undecided, since the lowest states are too close to rank with confidence.", "In its magnetic order, a distortion strains the crystal by up to 0.2%, which is averaged out in the structure that is given.", "The search for the ground state has two passes, and its times and messages cover both. That descent is used where it ends clearly lower. The competing phases had no such descent, so a magnetic one may have a lower state too, which would raise the crystal against it.", "The filling of the orbitals can lower the symmetry, and so split sites and k-points that would be equivalent. The space group, polarity and names of k-points here are those of the structure with any slight distortion averaged out. To within 0.01 Å, the relaxed atoms themselves have the space group C2/m."]}, "run_times": {"this_property": ["r²SCAN single point with band energies, 6 runs (6 atoms, 1,024 k-points, spin-polarised): from 54 s (bands at 205 k-points) to 4.3 min (bands at 653 k-points) on 4 vCPUs (Intel Xeon), summing to 12 min.", "BoltzTraP2, band interpolation and Boltzmann transport, 3 runs (6 atoms, 10 bands): from 11 s (205 irreducible k-points) to 15 s (1,305 irreducible k-points) on 4 vCPUs, summing to 38 s.", "Together these used 50 vCPU-minutes."]}}